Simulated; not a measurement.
{"formula": "HfZrAu2Ga2", "space_group": "P-6m2", "property": "surface energy and work function", "of": {"face": "(1 0 -1 0)", "terminations": ["half a plane of Au, with 2 Ga at 1.25 Å beneath it as cut", "half a plane of Au, with HfZr at 1.25 Å beneath it as cut"]}, "method": {"name": "r²SCAN on a slab", "program": "dft", "known_error": "In our r²SCAN tests, work functions were 0.2 eV too low on average and up to 0.7 (37 faces of 16 crystals), and five elements' mean surface energies within 21% of measurement; compounds' are untested."}, "notes": ["The surface stress is rough: in our test on one face of a metal, it went from 0.8 to 1.9 N/m with the mesh and the thickness.", "The cut leaves half of one plane on each side, and a face that ends in a whole plane can have very different values.", "The slab's two sides differ, so its energy and stress are their means, and any pair of numbers is in the order of the terminations.", "The slab is bare and stoichiometric. A learned potential (PET-OMat) chose its cut and starting positions, from which r²SCAN relaxed it, with its middle held. A reconstruction may have been missed, and no other thickness was tried.", "The values leave out spin–orbit coupling."], "structure": {"cell": {"a": 4.322, "c": 6.802}, "sites": [["Hf", "1a", 0, 0, 0], ["Zr", "1b", 0, 0, 0.5], ["Au", "2h", "1/3", "2/3", 0.2085], ["Ga", "2i", "2/3", "1/3", 0.2898]], "relaxed_in": "r²SCAN", "starting_structure": "a calculated one, made by putting other elements into a structure from the Materials Project or the Crystallography Open Database and relaxing it with the learned potential PET-OMat", "slab": {"atoms": 48, "thickness_A": 15.0, "surface_cell": {"a": 6.8, "b": 8.64, "gamma": 90.0}}}, "values": {"mean_surface_energy_J_per_m2": 1.91, "work_function_eV": [4.28, 4.76], "mean_tensile_surface_stress_averaged_over_directions_N_per_m": 2.8, "outer_atoms_move_out_from_slab_middle_A": [{"Au": -0.32}, {"Au": -0.04}]}, "ground_state": {"method": "r²SCAN", "program": "dft", "energy_above_hull_meV_per_atom": 0, "magnetic_order": "none"}, "notes_on_the_results": {"notes": ["Relaxing forms new Au–Au bonds of 2.86 Å.", "The cut breaks 10.2 Au–Ga (2.56 Å), 10.2 Hf–Au (2.87 Å), 10.2 Zr–Au (3.19 Å), 6.8 Hf–Ga (3.18 Å) and 6.8 Zr–Ga (2.88 Å) bonds per nm², for the two new faces together.", "Another cut of this face gives 1.96 J/m², as the mean of its two sides."]}, "run_times": {"this_property": ["The learned potential PET-OMat, first guess at the structure, which DFT may not use (6 atoms): 9 s on 4 vCPUs (AMD EPYC).", "The learned potential PET-OMat, screening and relaxations of candidate slabs, 4 runs (at most 112 atoms): from 24 s (1 face) to 2.5 min (12 faces) on 16 vCPUs, summing to 4.7 min.", "r²SCAN relaxation in a fixed cell, 6 runs (cell with vacuum): from 9 s (12 atoms, 81 k-points, 5 steps) to 8.3 min (60 atoms, 25 k-points, 7 steps) on 16 vCPUs, summing to 17 min.", "r²SCAN single point, 4 runs: from 32 s (6 atoms, 1,690 k-points) to 3.2 min (6 atoms, 1,820 k-points) on 4 vCPUs (Intel Xeon), summing to 6.5 min.", "r²SCAN single point, 8 runs: from 41 s (12 atoms, 1,040 k-points) to 6.5 min (60 atoms, 49 k-points, cell with vacuum) on 16 vCPUs, summing to 16 min.", "Together these used 10 vCPU-hours.", "These runs were for 6 cuts of its faces together."]}}